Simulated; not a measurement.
{"material": "amorphous Ti₃₈Ge₃₃Ta₂₉ oxide", "nominal_atomic_percent": {"Ge": 10.49, "O": 68.2, "Ta": 9.22, "Ti": 12.08}, "how_its_cells_were_made": "The learned potential PET-MAD-S 1.6 cooled 6 melts of about 100 atoms (starting temperature 3600 to 4400 K) at 79 to 97 K/ps, with its pressure corrected to DFT's, to 45% of their starting temperature, and then to 300 K in a few ps. VASP, in r²SCAN+rVV10 without spin, then relaxed each glass's atoms and volume at 0 K. Springs kept the hot anions from pairing. So fast a quench leaves more disorder than a real glass has, and the composition may really crystallise or unmix.", "cell": "Number 2 of 6. One cell's values scatter about the glass's.", "atoms_in_the_cell": {"Ge": 11, "O": 66, "Ta": 8, "Ti": 12}, "structure": {"method": "A learned potential's quench, last relaxed in r²SCAN+rVV10 by our DFT code.", "cubic_cell_side_angstrom": 11.01, "positions_angstrom": {"Ge": [[8.39, 5.3, 6.28], [3.79, 5.18, 6.34], [0.89, 10.31, 0.46], [2.29, 10.39, 5.05], [8.72, 7.75, 8.68], [6.05, 8.88, 2.0], [7.71, 3.71, 10.54], [10.47, 6.93, 5.17], [10.85, 10.97, 3.39], [5.67, 3.76, 8.35], [2.27, 9.14, 7.94]], "O": [[6.45, 7.98, 4.66], [4.75, 4.77, 0.58], [0.53, 3.94, 5.77], [1.05, 9.83, 3.96], [4.87, 6.89, 9.9], [6.52, 2.67, 0.29], [0.36, 5.32, 9.35], [10.88, 0.06, 1.67], [5.72, 1.72, 4.27], [2.5, 3.27, 10.96], [4.01, 2.46, 2.11], [2.48, 6.34, 10.63], [8.42, 9.26, 7.87], [5.23, 10.13, 6.36], [9.92, 7.46, 9.84], [7.01, 10.66, 4.76], [9.34, 5.62, 4.81], [9.52, 8.36, 4.92], [6.72, 4.78, 9.47], [4.56, 2.89, 9.28], [10.81, 6.55, 6.82], [2.52, 10.91, 0.59], [8.62, 1.94, 5.42], [5.59, 10.22, 9.24], [7.32, 7.62, 9.75], [5.17, 4.5, 3.51], [10.7, 4.23, 3.0], [8.48, 2.74, 9.33], [4.83, 0.96, 0.13], [0.08, 10.78, 10.0], [3.82, 8.57, 0.53], [1.13, 3.22, 8.29], [5.16, 10.08, 2.95], [7.34, 0.76, 2.17], [6.84, 5.28, 5.5], [8.3, 0.43, 10.56], [3.78, 3.58, 5.69], [7.75, 8.83, 2.49], [5.96, 8.01, 7.41], [6.7, 3.13, 7.16], [10.75, 2.48, 10.66], [0.84, 8.56, 0.6], [2.29, 5.52, 7.11], [2.94, 6.23, 2.22], [3.64, 9.26, 4.78], [6.05, 9.84, 0.54], [7.27, 0.68, 7.53], [7.57, 5.83, 2.92], [8.12, 3.04, 3.16], [8.68, 4.49, 0.72], [3.32, 0.8, 4.68], [1.64, 10.19, 6.67], [0.45, 1.41, 4.17], [2.19, 3.91, 3.47], [3.36, 8.03, 7.15], [0.76, 6.77, 4.0], [9.27, 4.05, 7.11], [4.98, 5.25, 7.66], [3.06, 10.14, 9.11], [5.44, 7.24, 2.07], [9.19, 10.82, 3.85], [1.24, 8.12, 8.85], [8.11, 6.45, 7.6], [9.9, 1.2, 7.97], [0.4, 5.92, 1.07], [4.37, 6.43, 5.24]], "Ta": [[4.09, 10.22, 10.7], [0.72, 7.1, 10.37], [6.59, 10.0, 7.76], [4.31, 2.95, 0.26], [4.06, 6.6, 0.62], [8.47, 2.21, 7.27], [1.29, 5.58, 2.65], [4.29, 2.98, 3.89]], "Ti": [[0.65, 4.86, 7.41], [8.78, 4.52, 2.57], [8.01, 9.14, 4.22], [9.86, 1.12, 9.8], [7.73, 1.28, 3.92], [6.81, 0.68, 0.5], [0.95, 3.62, 9.99], [4.69, 8.19, 5.97], [0.63, 3.19, 4.21], [5.06, 10.84, 4.56], [6.18, 6.12, 4.0], [6.16, 6.69, 8.77]]}}, "density": {"method": "The volume that VASP's r²SCAN+rVV10 gave after the learned potential's quench.", "known_error": "It was 4% from the measured density (root mean square) in 45 oxide glasses and dense films.", "g_per_cm3": 4.82}, "thermal_conductivity": {"method": "Calculated by the harmonic theory of Allen and Feldman, in r²SCAN+rVV10 without spin, by our plane-wave PAW DFT code. That relaxed the cell's atoms again at its volume, to 0.003 eV/Å, and found its force constants by perturbation theory, at 500 eV and Γ. They were interpolated to 4×4×4 wavevectors, with the long-ranged forces of the Born charges. A mode's diffusivity sums its couplings to the others by the heat flux, and we gave that sum's delta function a Gaussian's standard deviation of 1.2 meV, which is four spacings of the lower half of the modes. The modes have Bose–Einstein statistics, and the structure is frozen at every temperature. Anharmonicity, the long free paths of sound waves, any electrons' heat and a film's interfaces are left out.", "known_error": "It usually reads low, and it failed its check on films. For about 55 bulk oxide glasses at room temperature, it gave a median 0.8 of the measured value, and 0.65 to 1.1 for eight in ten. About a quarter of those were measured as diffusivities, which we multiplied by our own heat capacities. For 19 oxide and nitride films the median was 0.8 too, but that range was 0.5 to 1.6, and it predicted the changes between one laboratory's films no better than assuming none. In–Zn and In–Ga–Zn oxides read 0.45 to 0.75, and no oxide of Hf or Zr could be checked. Other temperatures are nearly unchecked, and the cold values can be much lower still, as Si₃N₄'s was at 100 K.", "at_300_k_w_per_m_k": 0.736, "along_x_y_and_z_at_300_k_w_per_m_k": [0.735, 0.717, 0.757], "by_temperature_w_per_m_k": {"100 K": 0.379, "150 K": 0.515, "200 K": 0.612, "250 K": 0.683, "300 K": 0.736, "400 K": 0.809, "500 K": 0.852, "600 K": 0.879}}, "dielectric_response": {"method": "Perturbation theory in r²SCAN+rVV10 by our DFT code, on a shifted 2×2×2 mesh, with the ions' part from the harmonic modes at Γ. One soft mode can dominate that part in a cell.", "known_error": "These weren't themselves checked against measurements. In 356 oxide cells both constants were a median 2% above those of a method in VASP, whose static constant erred by about 25% against measured oxides. That one was 1.6 to 1.8 times too high for five of nine films with much La or Zr, and only 0.4 to 0.6 of the four highest measured constants, those of Nb₂O₅, SrTa₂O₆, LaLuO₃ and a bismuth borate.", "electronic_dielectric_constant": 3.92, "static_dielectric_constant": 15.6, "mean_born_charges_e": {"Ge": 3.75, "O": -2.27, "Ta": 6.37, "Ti": 4.79}}, "run_times": ["r²SCAN+rVV10 relaxation, perturbation theory with a field and Allen–Feldman sums in our DFT code (97 atoms): 557 s on 16 vCPUs (AMD EPYC)."]}